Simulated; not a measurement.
{"formula": "Nb6Mo5Ru", "space_group": "Immm", "property": "Bader charges", "method": {"name": "r²SCAN, with Bader's analysis of the density", "program": "our DFT code", "known_error": "In our tests on over 100 crystals, our DFT code's and VASP's mean charges of an element differed by 0.01 e in the median, and by about 0.3 e at most, in perchlorates, where our DFT code's match a calculation with all the electrons."}, "notes": ["Sites are numbered by element in the order of the structure's list, and are given only where an element's atoms differ by 0.05 e or more.", "A Bader charge is not an oxidation state: in a salt it's usually smaller, and in an alloy it also counts how the atoms share the space.", "Our own script averages the atoms' charges, and gives any maximum of the density on a bond between two like atoms of a non-metal or metalloid to those atoms.", "Electrons between the atoms, as in an electride, count as an atom's unless the density has a maximum there."], "values": {"mean_charges_e": {"Nb": 0.69, "Mo": -0.56, "Ru": -1.34}, "charges_of_unlike_sites_e": {"Nb1": 0.73, "Nb2": 0.67}, "mean_basin_volumes_Å3": {"Nb": 14.7, "Mo": 18.1, "Ru": 19.7}}, "structure": {"cell": {"a": 4.538, "b": 6.415, "c": 13.621}, "sites": [["Nb", "4g", 0, 0.2498, 0], ["Nb", "8l", 0, 0.25, 0.3337], ["Mo", "2b", 0, 0.5, 0.5], ["Mo", "4i", 0, 0, 0.1666], ["Mo", "4j", 0.5, 0, 0.3346], ["Ru", "2c", 0.5, 0.5, 0]], "relaxed_in": "r²SCAN", "starting_structure": "a calculated one from the Alexandria database"}, "ground_state": {"method": "r²SCAN", "program": "our DFT code", "energy_above_hull_meV_per_atom": 0, "magnetic_order": "none"}, "run_times": {"this_property": ["Our DFT code, r²SCAN single point with Bader charges (12 atoms, 480 k-points): 17 s on 16 vCPUs (AMD EPYC)."]}}